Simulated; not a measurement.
{"formula": "Ag3AsO4", "space_group": "P-43n", "property": "Raman spectrum", "method": {"name": "harmonic modes at Γ, from force constants, Born charges and Raman tensors by perturbation theory in r²SCAN, with Placzek's formula for a powder's areas at 532 nm and 300 K, off resonance", "program": "The DFT code, with our own scripts for the modes, their symmetries and their areas", "known_error": "In our tests on 40 insulators, half of 110 measured Raman lines were met within 1.4%, and nine in ten within 7%."}, "notes": ["Strongest means of largest area. Widths aren't calculated, and a narrow line may stand taller.", "A mode whose frequency is imaginary or zero has no Raman strength.", "A negative frequency is an imaginary one.", "Stability away from Γ wasn't calculated.", "The remaining notes are on the crystal's structure and ground state.", "A real form can lie above another if it is made at high pressure or temperature. DFT can also misrank two forms, as r²SCAN puts rutile above anatase, and hcp Co above bcc.", "r²SCAN puts Cu's and Ag's filled d levels too high, so such a compound's gap is typically 0.8 to 1.5 eV too narrow, and can close."], "caution": "Some of these results are doubtful; see the notes after them.", "structure": {"cell": {"a": 6.139}, "sites": [["Ag", "6c", 0.25, 0.5, 0], ["As", "2a", 0, 0, 0], ["O", "8e", 0.1601, 0.1601, 0.1601]], "relaxed_in": "r²SCAN", "starting_structure": "a calculated one from the Materials Project"}, "values": {"lines_allowed_by_symmetry": 10, "strongest_line_cm-1": null, "strongest_line_percent_of_area": null, "strongest_line_efficiency_1e-9_per_cm_per_sr": null, "total_efficiency_1e-9_per_cm_per_sr": null, "lines": [{"frequency_cm-1": -28, "symmetry": "T2", "area_percent_of_strongest": null, "kinetic_energy_and_motion": "Ag 86%"}, {"frequency_cm-1": 81, "symmetry": "T2", "area_percent_of_strongest": null, "kinetic_energy_and_motion": "Ag 75%, O 25%"}, {"frequency_cm-1": 132, "symmetry": "T2", "area_percent_of_strongest": null, "kinetic_energy_and_motion": "O 42%, Ag 40%, As 18%; stretches Ag–O"}, {"frequency_cm-1": 184, "symmetry": "T2", "area_percent_of_strongest": null, "kinetic_energy_and_motion": "O 51%, Ag 28%, As 21%; stretches Ag–O"}, {"frequency_cm-1": 378, "symmetry": "T2", "area_percent_of_strongest": null, "kinetic_energy_and_motion": "O 78%, As 20%; bends AsO₄ groups"}, {"frequency_cm-1": 383, "symmetry": "E", "area_percent_of_strongest": null, "kinetic_energy_and_motion": "O 100%; bends AsO₄ groups"}, {"frequency_cm-1": 751, "symmetry": "T2", "area_percent_of_strongest": null, "kinetic_energy_and_motion": "O 80%, As 20%; stretches As–O antisymmetrically"}, {"frequency_cm-1": 764, "symmetry": "A1", "area_percent_of_strongest": null, "kinetic_energy_and_motion": "O 100%; stretches As–O symmetrically"}], "other_lines_cm-1": [48, 316], "optical_modes_by_where_symmetry_allows_them": {"Raman": "A1 + 3E", "Raman and infrared": "6T2", "neither Raman nor infrared": "2A2 + 6T1"}, "mean_electronic_permittivity": null}, "ground_state": {"method": "r²SCAN", "program": "dft", "energy_above_hull_meV_per_atom": 9, "magnetic_order": "none"}, "notes_on_the_results": {"notes": ["Of the 10 lines, 8 are described in full.", "In r²SCAN the crystal has almost no gap, so any laser would be in resonance.", "In r²SCAN the gap is only 0.09 eV, which is too small for us to rely on the response to a field.", "In r²SCAN the least direct gap is only 0.22 eV, which is too small for us to rely on a response of third order.", "The program's own bound on the numerical error of the Raman tensors, in r²SCAN, stayed over a quarter of their largest entry on the meshes that were tried. That happens where the bands are light and the gap is narrow, and here the gap on the k-mesh is about 0.1 eV. So the lines' areas, the permittivity and any longitudinal frequency are unsettled, and nothing that rests on them counts as a value.", "Its lines under 50 cm⁻¹ aren't counted among the strongest, in the shares or in the efficiencies. They lie close to the laser's own line, and their areas go nearly as the inverse square of an unsure frequency. As calculated, and in percent of the strongest line above 50 cm⁻¹, the area is 3 at 48 cm⁻¹.", "By the unsettled areas, the line of largest area above 50 cm⁻¹, at 764 cm⁻¹ and of symmetry A1, has an efficiency of 17804 × 10⁻⁹ per cm and steradian, and 71% of the area of all the transverse lines above 50 cm⁻¹. Together, they have 25202 in the same unit.", "The Raman tensors hadn't settled with the k-points and the real-space grids. The DFT code bounds their error by 254% of the largest entry, and a strength goes as their square.", "With a least direct gap of only 0.22 eV in r²SCAN, the Raman strengths are rough, and in our test a gap of 1.2 eV gave ZnO the wrong strongest line. They grow fast as a gap narrows, so any error in the gap shows in them, and a laser of 2.33 eV that is near the real gap, or above it, gives other strengths, by resonance.", "The lowest frequency is too near zero to tell whether the crystal would distort, since for such a vibration a real one under 60 cm⁻¹ can't be told from an imaginary one.", "Polar modes are given at their transverse frequencies, with only the Raman area that is scattered near those. Their longitudinal and oblique waves scatter at other frequencies, up to 787 cm⁻¹, and are left out of the lines, the total and the shares.", "The remaining notes are on the crystal's structure and ground state.", "The crystal lies 9 meV per atom above another structure of this formula, one built by analogy with a form of Ag₃VO₄, in space group C2/c."]}, "run_times": {"this_property": ["r²SCAN DFPT Γ-point phonons with their ground state, 2 runs (16 atoms): 10 min (500 k-points) and 12 min (686 k-points) on 16 vCPUs (AMD EPYC).", "r²SCAN DFPT Γ-point phonons, permittivity and Born charges with their ground state (16 atoms, 256 k-points, 600-point k-mesh for the field's response in a reduced basis): 8.3 min on 16 vCPUs (AMD EPYC).", "r²SCAN DFPT Raman tensors and χ⁽²⁾ with their ground state, 2 runs (16 atoms, 10×10×10 k-mesh for the field's response in a reduced basis): 10 min (5×5×5 k-mesh) and 11 min (4×4×4 k-mesh) on 16 vCPUs (AMD EPYC).", "Together these used 14 vCPU-hours."]}}